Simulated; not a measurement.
{"material": "amorphous Hf₀.₆La₀.₄O₁.₅₄N₀.₁₇ on GaN", "family": "amorphous insulators on GaN and silicon carbide", "design": {"channel": "GaN", "host": "Hf", "guest": "La", "share": 0.4, "nitrogen": 0.1}, "what": "one cell of amorphous Hf₀.₆La₀.₄O₁.₅₄N₀.₁₇", "formula": "Hf21La14N6O54", "method": "Quenched from the melt with the learned potential PET-MAD, which also gave the vibrations, and relaxed with its cell in r²SCAN (our DFT code). The gap with vibrations is from one snapshot, so its difference from the gap at rest is noisy. A gap is at Γ. It passes over one filled level for every 20 anions, and up to as many empty ones that are spread over fewer than ten atoms. The optical permittivity is from r²SCAN in VASP.", "check_against_measurements": {"summary": "Barriers for holes were compared with 18 photoemission values from three groups, mostly of simple oxides on GaN. A change of insulator within one group's values was 0.63 eV off, against 1.03 eV for predicting no change, but among the metal oxides alone it was hardly better than predicting no change. Barriers for electrons failed the same check (1.6 eV off, no better than no change), and oxynitrides, the interface's own dipole and the other properties are unchecked.", "properties": {"barrier for holes": {"bar": "missed, with an error in a change of 0.63 eV, where 0.5 was allowed and predicting no change gives 1.03", "least_change_taken_as_resolved": "0.65 eV"}}, "failed": {"barrier for electrons": "an error in a change of 1.63 eV, against a bar of 0.50 and 1.60 for predicting no change"}}, "known_limit": "Against 12 measured cases on GaN and SiC, ten of this method's conduction edges were within about 0.8 eV, as often high as low. MgO's was about 3 eV too low, and that of an oxide of Al and Ti 1.5 eV too high. So a change in the barrier for electrons between insulators was no better than predicting none.", "caveats": ["By our own rule, a cell is partly crystallised if its cations' strongest Bragg peak is over half a perfect crystal's. Glassy ones have 0.15 to 0.4 of it, and some lie between.", "The hybrid's gaps of these glasses can miss those of real films by about 2 eV either way. Silica's is 9.9 eV against a measured 8.9 (Afanas'ev and Stesmans, 2000), and MgO's barriers on GaN are 2.3 eV for holes and 0.1 for electrons, against a measured 1.2 and 2.8 (Supardan and colleagues, 2019)."], "quench_ps": 14.1, "partly_crystallised": false, "density_g_cm3": 7.762, "optical_permittivity_zz": 4.368, "gap_ev": {"r2scan": 3.659, "hse06": 4.586, "dielectric_dependent_pbe0": 5.153, "dielectric_dependent_pbe0_with_vibrations": 4.747}, "cations": {"Hf": {"anions_around": 5.81, "median_bond_angstrom": 2.076}, "La": {"anions_around": 7.071, "median_bond_angstrom": 2.528}}, "largest_force_left_ev_angstrom": 0.02, "structure_from_learned_potential": {"lattice_angstrom": [[11.197, 0.0, 0.0], [0.0, 11.197, 0.0], [0.0, 0.0, 11.197]], "sites_fractional": [["O", 0.6422, 0.0515, 0.5044], ["Hf", 0.7364, 0.878, 0.9727], ["O", 0.8134, 0.311, 0.6627], ["N", 0.0428, 0.1956, 0.734], ["Hf", 0.9394, 0.4421, 0.4123], ["O", 0.5717, 0.8137, 0.4343], ["O", 0.6066, 0.6089, 0.5929], ["O", 0.2803, 0.4454, 0.0548], ["O", 0.9643, 0.2551, 0.4427], ["O", 0.8396, 0.069, 0.6045], ["O", 0.3429, 0.0692, 0.2703], ["N", 0.8577, 0.8578, 0.1027], ["O", 0.558, 0.8747, 0.0026], ["Hf", 0.9171, 0.4048, 0.1156], ["Hf", 0.2344, 0.195, 0.7224], ["Hf", 0.6949, 0.4481, 0.6317], ["O", 0.8064, 0.3724, 0.2614], ["La", 0.4437, 0.1737, 0.4965], ["O", 0.3375, 0.5753, 0.5885], ["O", 0.5814, 0.4857, 0.7869], ["Hf", 0.901, 0.0367, 0.1454], ["Hf", 0.1555, 0.6064, 0.5989], ["Hf", 0.2309, 0.948, 0.5899], ["La", 0.6082, 0.4588, 0.2273], ["O", 0.7941, 0.382, 0.9633], ["O", 0.5715, 0.5323, 0.0322], ["O", 0.8168, 0.1526, 0.8388], ["O", 0.809, 0.5325, 0.7577], ["N", 0.1984, 0.1356, 0.5447], ["O", 0.4848, 0.7894, 0.7173], ["La", 0.865, 0.7318, 0.7168], ["Hf", 0.6822, 0.6674, 0.4303], ["O", 0.4064, 0.967, 0.5528], ["La", 0.1664, 0.8214, 0.8575], ["O", 0.0038, 0.7083, 0.5631], ["O", 0.8533, 0.7846, 0.3747], ["La", 0.2252, 0.9146, 0.1802], ["La", 0.7395, 0.2263, 0.3984], ["O", 0.8564, 0.9004, 0.8369], ["O", 0.3325, 0.7249, 0.2143], ["O", 0.6124, 0.2871, 0.5789], ["O", 0.1741, 0.6451, 0.4159], ["La", 0.4484, 0.02, 0.8937], ["La", 0.44, 0.7075, 0.0298], ["N", 0.3551, 0.1759, 0.0151], ["O", 0.0693, 0.3493, 0.2085], ["La", 0.4447, 0.3601, 0.9079], ["Hf", 0.7155, 0.5442, 0.9246], ["La", 0.1602, 0.2035, 0.3326], ["O", 0.8934, 0.2152, 0.0854], ["O", 0.0583, 0.9557, 0.6923], ["La", 0.3826, 0.7203, 0.4168], ["O", 0.9702, 0.5479, 0.2674], ["Hf", 0.5679, 0.8982, 0.603], ["La", 0.1809, 0.5631, 0.2069], ["O", 0.8469, 0.5761, 0.0615], ["Hf", 0.4283, 0.2018, 0.184], ["O", 0.7346, 0.0495, 0.0437], ["Hf", 0.8065, 0.9467, 0.4577], ["Hf", 0.1997, 0.5248, 0.9141], ["O", 0.0571, 0.7682, 0.2349], ["O", 0.5289, 0.582, 0.3676], ["Hf", 0.721, 0.2178, 0.9866], ["O", 0.0557, 0.46, 0.5508], ["Hf", 0.4597, 0.6156, 0.7118], ["O", 0.2075, 0.8846, 0.4177], ["Hf", 0.9618, 0.0472, 0.82], ["Hf", 0.8762, 0.7034, 0.1947], ["Hf", 0.0095, 0.128, 0.5687], ["O", 0.3088, 0.8774, 0.9852], ["N", 0.3584, 0.5955, 0.8612], ["O", 0.3202, 0.3129, 0.2646], ["O", 0.2737, 0.0242, 0.7667], ["Hf", 0.698, 0.162, 0.697], ["O", 0.5785, 0.2791, 0.0867], ["O", 0.0722, 0.0642, 0.2056], ["La", 0.9698, 0.391, 0.7708], ["O", 0.7426, 0.8241, 0.5812], ["N", 0.784, 0.5004, 0.4766], ["O", 0.0401, 0.4194, 0.9774], ["O", 0.2249, 0.7799, 0.6556], ["Hf", 0.0499, 0.7927, 0.411], ["O", 0.0899, 0.5915, 0.7723], ["O", 0.5532, 0.2465, 0.3241], ["O", 0.1584, 0.6661, 0.0159], ["O", 0.9869, 0.9654, 0.4613], ["O", 0.2211, 0.3438, 0.835], ["O", 0.3982, 0.2437, 0.6852], ["O", 0.6011, 0.2207, 0.8478], ["La", 0.1533, 0.2402, 0.0268], ["O", 0.6089, 0.0074, 0.7413], ["O", 0.8116, 0.0474, 0.3034], ["O", 0.0513, 0.0278, 0.9676], ["O", 0.7164, 0.6442, 0.252], ["O", 0.7158, 0.7163, 0.8879]]}, "structure_after_r2scan": {"lattice_angstrom": [[11.218, -0.128, 0.337], [-0.128, 11.214, -0.18], [0.337, -0.18, 11.308]], "sites_fractional": [["O", 0.6352, 0.0291, 0.4529], ["Hf", 0.7349, 0.8877, 0.9937], ["O", 0.8133, 0.324, 0.6934], ["N", 0.0353, 0.1971, 0.7407], ["Hf", 0.9697, 0.441, 0.4219], ["O", 0.5743, 0.7837, 0.4426], ["O", 0.6574, 0.6264, 0.6088], ["O", 0.2904, 0.4546, 0.0503], ["O", 0.9771, 0.2602, 0.4541], ["O", 0.8225, 0.0972, 0.5726], ["O", 0.3431, 0.0559, 0.2705], ["N", 0.8542, 0.8627, 0.1175], ["O", 0.5559, 0.9087, 0.0035], ["Hf", 0.9191, 0.4109, 0.1278], ["Hf", 0.2287, 0.1947, 0.7262], ["Hf", 0.7078, 0.4456, 0.6324], ["O", 0.7655, 0.3555, 0.2129], ["La", 0.4604, 0.1551, 0.5076], ["O", 0.3339, 0.5955, 0.583], ["O", 0.5505, 0.4617, 0.7325], ["Hf", 0.9215, 0.0441, 0.1372], ["Hf", 0.1491, 0.6156, 0.6063], ["Hf", 0.2216, 0.9454, 0.5911], ["La", 0.579, 0.4459, 0.2188], ["O", 0.81, 0.3835, 0.9647], ["O", 0.5742, 0.5172, 0.0171], ["O", 0.81, 0.139, 0.8405], ["O", 0.8021, 0.5413, 0.7753], ["N", 0.2001, 0.1328, 0.5497], ["O", 0.5026, 0.7906, 0.7226], ["La", 0.8286, 0.7423, 0.708], ["Hf", 0.6816, 0.6391, 0.4237], ["O", 0.3968, 0.941, 0.5437], ["La", 0.1542, 0.8211, 0.8711], ["O", 0.9949, 0.7089, 0.5735], ["O", 0.8448, 0.7761, 0.3815], ["La", 0.2317, 0.9078, 0.1755], ["La", 0.7404, 0.2357, 0.3823], ["O", 0.8456, 0.8996, 0.8481], ["O", 0.3459, 0.7187, 0.2067], ["O", 0.6328, 0.2777, 0.5731], ["O", 0.1572, 0.63, 0.4151], ["La", 0.4415, 0.0241, 0.8775], ["La", 0.457, 0.7163, 0.0062], ["N", 0.3555, 0.1667, 0.0119], ["O", 0.0553, 0.3588, 0.247], ["La", 0.4512, 0.3606, 0.8961], ["Hf", 0.7371, 0.5526, 0.9469], ["La", 0.1628, 0.1923, 0.3409], ["O", 0.9289, 0.2202, 0.0725], ["O", 0.0327, 0.9643, 0.6827], ["La", 0.3797, 0.7212, 0.4076], ["O", 0.956, 0.549, 0.2653], ["Hf", 0.5649, 0.8944, 0.5917], ["La", 0.1741, 0.5714, 0.1983], ["O", 0.8651, 0.5856, 0.0595], ["Hf", 0.4287, 0.1844, 0.1765], ["O", 0.755, 0.0621, 0.0576], ["Hf", 0.8025, 0.956, 0.441], ["Hf", 0.2115, 0.5279, 0.9115], ["O", 0.0558, 0.7683, 0.2387], ["O", 0.5285, 0.5552, 0.3928], ["Hf", 0.7284, 0.2232, 0.9934], ["O", 0.0529, 0.4626, 0.5745], ["Hf", 0.4654, 0.6139, 0.6958], ["O", 0.2026, 0.8689, 0.4243], ["Hf", 0.961, 0.0465, 0.8296], ["Hf", 0.8737, 0.7078, 0.2001], ["Hf", 0.0037, 0.1258, 0.576], ["O", 0.3124, 0.8738, 0.9767], ["N", 0.3732, 0.596, 0.8508], ["O", 0.307, 0.297, 0.2317], ["O", 0.2546, 0.0233, 0.7663], ["Hf", 0.7034, 0.1739, 0.7028], ["O", 0.5737, 0.2694, 0.0847], ["O", 0.0923, 0.0686, 0.1954], ["La", 0.9746, 0.3971, 0.7917], ["O", 0.7437, 0.8686, 0.5909], ["N", 0.7939, 0.4706, 0.4633], ["O", 0.0555, 0.4357, 0.002], ["O", 0.2063, 0.7864, 0.6694], ["Hf", 0.0398, 0.7879, 0.4168], ["O", 0.1016, 0.5892, 0.7827], ["O", 0.5362, 0.2475, 0.3256], ["O", 0.1684, 0.672, 0.0161], ["O", 0.9873, 0.9645, 0.4571], ["O", 0.2183, 0.3468, 0.839], ["O", 0.3993, 0.2323, 0.6985], ["O", 0.6088, 0.2231, 0.8594], ["La", 0.1685, 0.2578, 0.0495], ["O", 0.5719, 0.0461, 0.6921], ["O", 0.8423, 0.0674, 0.3001], ["O", 0.0444, 0.004, 0.9695], ["O", 0.7098, 0.6309, 0.2445], ["O", 0.6925, 0.7206, 0.9248]]}, "run_times": ["r²SCAN and HSE06 on the channel's crystal in our DFT code (4 atoms): 11 s on 16 vCPUs (Intel Xeon).", "melt, quench and vibrations of the glass with PET-MAD, 6 runs (95 atoms): 2,082 to 2,188 s each on 4 vCPUs (AMD EPYC).", "r²SCAN relaxation of the glass in our DFT code, 6 runs (95 atoms): 188 to 1,425 s each on 16 vCPUs (AMD EPYC, Intel Xeon).", "levels of the glass in our DFT code, once with HSE06 and twice with dielectric-dependent PBE0, 6 runs (95 atoms): 432 to 1,003 s each on 16 vCPUs (AMD EPYC, Intel Xeon).", "melt and quench of the insulator on the channel with PET-MAD, 10 runs (277 atoms): 626 to 1,708 s each on 16 vCPUs (AMD EPYC, Intel Xeon).", "r²SCAN relaxation of the stack in our DFT code, 10 runs (367 atoms): 410 to 1,575 s each on 16 vCPUs (AMD EPYC, Intel Xeon)."]}